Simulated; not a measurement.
{"formula": "Ni2RhPt6", "space_group": "C2/m", "property": "relaxed structure and formation energy", "method": {"name": "r²SCAN", "program": "dft", "known_error": "On magnetic metals in our tests, it missed measured formation enthalpies by 0.08 eV per atom and volumes by 2% on average. Its competing phases and elements may have used any of our builds. Put on one zero, their energies agreed within 0.13 meV per atom in nine of ten, but about one magnetic run in fifty ended in another state."}, "notes": ["A learned potential took the relaxation's first steps, and DFT finished it. No distortion of lower symmetry was looked for, except any that an order of spins or orbitals brings, so the crystal may be unstable against one.", "The values with spin–orbit coupling rest on a further run, with no atom moved and the spins started along c. All the others leave it out.", "The hull is built from a list of measured and predicted phases of these elements, in the same method. Most of those were relaxed by a learned potential and then loosely by DFT, which in a few left the potential's cell as it was.", "In our tests the cohesive energies of 22 transition metals missed by 0.4 eV per atom on average, and a compound carries its elements' errors in proportion.", "The states at the Fermi level are averaged over about 0.1 eV.", "A label such as Pt1 counts that element's sites, in the structure's order.", "The formation energy is relative to ferromagnetic fcc Ni, fcc Rh and fcc Pt.", "Our list of phases has no other structure of this formula, so none was compared.", "r²SCAN can give a metal moments that are too large, or that the real one lacks, and can choose the wrong order."], "values": {"formation_energy_eV_per_atom": -0.082, "energy_above_hull_meV_per_atom": 11, "cohesive_energy_eV_per_atom": 5.51, "band_gap_eV": 0.0, "states_at_fermi_level_per_eV_per_atom": 0.72, "unenhanced_sommerfeld_coefficient_mJ_per_K2_per_mol_of_atoms": 1.7, "density_g_per_cm3": 17.81, "volume_Å3_per_atom": 14.41, "magnetic_order": "antiferromagnetic", "kind_of_order_is_decided_in_this_method": true, "net_moment_μB_per_formula_unit": 0.0, "formation_energy_with_spin_orbit_eV_per_atom": -0.072, "band_gap_with_spin_orbit_eV": 0.0, "states_at_fermi_level_with_spin_orbit_per_eV_per_atom": 0.74, "dimensions_of_bonding": 3, "is_polar": false, "nearest_neighbours_Å": {"Ni–Pt": 2.59, "Rh–Pt": 2.68}, "neighbours": {"Ni": "6 Pt at 2.59 to 2.69 Å, 2 Rh at 2.72 Å and 4 Ni (2 at 2.74 and 2 at 2.78 Å) [cuboctahedron]", "Rh": "6 Pt (4 at 2.68 and 2 at 2.69 Å), 4 Ni at 2.72 Å and 2 Rh at 2.74 Å [cuboctahedron]", "Pt1": "2 Ni at 2.63 Å, 1 Rh at 2.69 Å and 9 Pt at 2.72 to 2.93 Å [cuboctahedron]", "Pt2": "3 Ni (1 at 2.59 and 2 at 2.61 Å) and 9 Pt at 2.72 to 2.93 Å [cuboctahedron]", "Pt3": "2 Rh at 2.68 Å, 1 Ni at 2.69 Å and 9 Pt at 2.74 to 2.92 Å [cuboctahedron]"}, "lowest_mixture_of_other_formulas": [{"formula": "NiPt2", "space_group": "I4/mmm", "share_of_atoms": 0.444, "formation_energy_eV_per_atom": -0.125, "structure_is_from": "Alexandria"}, {"formula": "Ni2Pt7", "space_group": "P-31m", "share_of_atoms": 0.333, "formation_energy_eV_per_atom": -0.093, "structure_is_from": "Alexandria"}, {"formula": "RhPt", "space_group": "I4_1/amd", "share_of_atoms": 0.222, "formation_energy_eV_per_atom": -0.029, "structure_is_from": "Alexandria"}], "energy_above_that_mixture_meV_per_atom": 11}, "structure": {"cell": {"a": 14.108, "b": 2.736, "c": 8.198, "beta": 124.97}, "sites": [["Ni", "4i", 0.336, 0, 0.6688], ["Rh", "2a", 0, 0, 0], ["Pt", "4i", 0.005, 0, 0.333], ["Pt", "4i", 0.3247, 0, 0.3418], ["Pt", "4i", 0.3357, 0, 0.9965]], "relaxed_in": "r²SCAN", "before_relaxation": {"source": "a calculated one from the Alexandria database", "space_group": "C2/m", "cell": {"a": 14.162, "b": 2.779, "c": 8.2, "beta": 124.9}, "sites": [["Ni", "4i", 0.3358, 0, 0.67], ["Rh", "2a", 0, 0, 0], ["Pt", "4i", 0.0044, 0, 0.3332], ["Pt", "4i", 0.3259, 0, 0.341], ["Pt", "4i", 0.3353, 0, 0.9974]]}}, "run_times": {"relaxation_and_ground_state": ["The learned potential PET-OMat, first guess at the structure, which DFT may not use (9 atoms): 12 s on 4 vCPUs (AMD EPYC).", "r²SCAN single point, 2 runs (9 atoms): 15 s (81 k-points, spin-polarised) and 20 s (375 k-points, light settings) on 4 vCPUs (AMD EPYC).", "r²SCAN single point, 21 runs (spin-polarised): from 12 s (9 atoms, 375 k-points, light settings) to 50 s (18 atoms, 324 k-points) on 16 vCPUs (AMD EPYC), summing to 8.5 min.", "r²SCAN relaxation, 4 runs (spin-polarised): from 24 s (9 atoms, 375 k-points, 5 steps) to 58 s (18 atoms, 324 k-points, 4 steps) on 16 vCPUs (AMD EPYC), summing to 2.5 min.", "r²SCAN single point with band energies (18 atoms, 324 k-points, bands at 214 k-points, spin-polarised): 94 s on 16 vCPUs (AMD EPYC).", "r²SCAN single point with density of states (18 atoms, 90 k-points, 720-point k-mesh for the density of states, spin-polarised): 57 s on 16 vCPUs (AMD EPYC).", "r²SCAN+SOC single point with density of states (18 atoms, 90 k-points, 720-point k-mesh for the density of states): 3.6 min on 16 vCPUs (AMD EPYC).", "Together these used 4.6 vCPU-hours."]}}